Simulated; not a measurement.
{"formula": "Sr2NiPtAl4", "space_group": "Amm2", "property": "orbital make-up of the electronic states", "method": {"name": "r²SCAN, with Löwdin's projections of the states", "program": "our DFT code", "known_error": "In our tests on 61 crystals, our DFT code and VASP agreed within 0.05 eV on a centre and 1 point on a share nine times in ten, but another choice of orbitals often changes a share by 10 to 60% of itself, and typically moves a centre by 0.1 eV, or by 0.3 for an early metal's d and 0.7 for a metal's p."}, "notes": ["Our DFT code projects the states on free atoms' orbitals, made orthogonal by Löwdin's method, and our own script averages over energy, so counts and shares are approximate.", "A shell's centre is the mean energy of the middle 80% of its filled states, over all its element's atoms, and its marks are the means around their 10% and 90% points. Its count includes its share of the bonds, so a formally empty shell has one too.", "Energies are from the Fermi level, and states are counted down to −12 eV, or −17 for Al 3p. A shell may have gaps between its marks, so its centre is a mean and needn't be a level. Weight in a distant band can pull a mark far out, and the centre too.", "Densities of states are of both spins, and are converged to about 5%, except beside narrow peaks and in dips. Those at the Fermi level are averaged over about 0.1 eV, so beside a steep edge they take in its tail.", "The rest of the states lies in shells that aren't named, such as most elements' outer s, or in no orbital, as between the atoms. Most metals' empty p shells aren't projected on, so their neighbours' counts and shares take in part of that weight.", "The empty d shell of Sr is projected on for the shares, and not for the counts.", "The d shell of Sr is wide enough to take in part of the neighbours' states, so its weight at the Fermi level can be too high.", "These states are calculated without spin–orbit coupling, which would split Pt 5d."], "values": {"filled_shells": {"Ni 3d": {"electrons_per_atom": 9.0, "centre_eV": -2.0, "lower_mark_eV": -2.9, "upper_mark_eV": -1.1}, "Pt 5d": {"electrons_per_atom": 9.1, "centre_eV": -4.05, "lower_mark_eV": -5.5, "upper_mark_eV": -2.5}, "Al 3p": {"electrons_per_atom": 2.5, "centre_eV": -2.77, "lower_mark_eV": -6.5, "upper_mark_eV": -0.5}}, "states_at_the_fermi_level_per_eV_per_atom": 0.47, "mean_states_per_eV_per_atom_in_ranges_from_the_fermi_level": {"−1.5 to 0 eV": 0.57, "−0.3 to 0 eV": 0.44, "0 to 0.3 eV": 0.45, "0 to 1.5 eV": 0.34}, "shares_at_the_fermi_level_percent": {"Al 3p": 46, "Sr 4d": 27, "Ni 3d": 9, "Pt 5d": 5, "the rest": 13}, "states_at_the_fermi_level_per_eV_per_atom_of_its_element": {"Sr 4d": 0.51, "Ni 3d": 0.35, "Pt 5d": 0.18, "Al 3p": 0.43}}, "structure": {"cell": {"a": 7.269, "b": 4.159, "c": 11.443}, "sites": [["Sr", "2a", 0, 0, 0], ["Sr", "2b", 0.5, 0, 0.0909], ["Ni", "2a", 0, 0, 0.2656], ["Pt", "2b", 0.5, 0, 0.8213], ["Al", "4c", 0.1805, 0, 0.7264], ["Al", "4c", 0.3023, 0, 0.3591]], "relaxed_in": "r²SCAN", "starting_structure": "a calculated one from the Open Quantum Materials Database"}, "ground_state": {"method": "r²SCAN", "program": "our DFT code", "energy_above_hull_meV_per_atom": 16, "magnetic_order": "none"}, "notes_on_the_results": {"notes": ["Within 1.5 eV of the Fermi level the density of states, per eV and atom and averaged over about 0.1 eV, is highest (0.75) at −0.95 eV. Within 1.5 eV of the Fermi level it is lowest (0.24) at +1.20 eV."]}, "run_times": {"this_property": ["Our DFT code, r²SCAN single point with density of states, 2 runs (8 atoms, 405 k-points, 2,601-point k-mesh for the density of states): 30 to 33 s each on 16 vCPUs (AMD EPYC).", "Of these, the runs added for the analysis of the shells (methods run: r²SCAN) used 8.0 vCPU-minutes.", "Of these, the runs added for the analysis of the Fermi level (methods run: r²SCAN) used 8.8 vCPU-minutes.", "A calculation may also rest on runs that weren't added for it."]}}